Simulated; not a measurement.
{"formula": "LaRh2Bi2", "space_group": "P2_1/m", "property": "surface energy and work function", "of": {"face": "(1 0 0)", "termination": "Bi, with RhBi at 0.23 Å beneath it as cut"}, "method": {"name": "r²SCAN on a slab", "program": "dft", "known_error": "In our r²SCAN tests, work functions were 0.2 eV too low on average and up to 0.7 (37 faces of 16 crystals), and five elements' mean surface energies within 21% of measurement; compounds' are untested."}, "notes": ["The surface stress is rough: in our test on one face of a metal, it went from 0.8 to 1.9 N/m with the mesh and the thickness.", "The cut breaks 12.2 La–Bi (3.58 to 3.62 Å), 12.2 La–Rh (3.71 to 3.84 Å), 8.2 Rh–Bi (2.73 to 2.79 Å) and 4.1 Bi–Bi (3.40 Å) bonds per nm², for the two new faces together.", "The slab is bare and stoichiometric. A learned potential (PET-OMat) chose its cut and starting positions, from which r²SCAN relaxed it, with its middle held. A reconstruction may have been missed, and no other thickness was tried.", "The values leave out spin–orbit coupling."], "caution": "The crystal's structure or ground state is in some doubt; see the notes after the results.", "structure": {"cell": {"a": 4.846, "b": 4.793, "c": 10.235, "beta": 92.8}, "sites": [["La", "2e", 0.2209, 0.25, 0.2381], ["Rh", "2e", 0.2602, 0.25, 0.6226], ["Rh", "2e", 0.8249, 0.25, 0.0089], ["Bi", "2e", 0.3029, 0.25, 0.8813], ["Bi", "2e", 0.7491, 0.25, 0.5005]], "relaxed_in": "r²SCAN", "starting_structure": "a calculated one from the Alexandria database", "slab": {"atoms": 30, "thickness_A": 14.5, "surface_cell": {"a": 4.79, "b": 10.23, "gamma": 90.0}}}, "values": {"surface_energy_J_per_m2": 0.65, "work_function_eV": 3.98, "tensile_surface_stress_averaged_over_directions_N_per_m": 1.0, "outer_atoms_move_out_from_slab_middle_A": {"Bi": 0.13}}, "ground_state": {"method": "r²SCAN", "program": "dft", "energy_above_hull_meV_per_atom": 13, "magnetic_order": "none"}, "notes_on_the_results": {"notes": ["The remaining notes are on the crystal's structure and ground state.", "Learned potentials relaxed some other structures of this formula and put them higher, and DFT didn't calculate them, so one may still be lower."]}, "run_times": {"this_property": ["The learned potential PET-OMat, first guess at the structure, which DFT may not use (10 atoms): 11 s on 4 vCPUs (AMD EPYC).", "The learned potential PET-OMat, screening and relaxations of candidate slabs, 3 runs (at most 112 atoms): from 46 s (1 face) to 6.7 min (14 faces) on 16 vCPUs, summing to 8.7 min.", "r²SCAN relaxation in a fixed cell, 4 runs (cell with vacuum): from 55 s (30 atoms, 32 k-points, 6 steps) to 3.0 min (40 atoms, 36 k-points, 11 steps) on 16 vCPUs, summing to 6.3 min.", "r²SCAN single point, 8 runs: from 22 s (10 atoms, 1,008 k-points) to 95 s (20 atoms, 144 k-points, cell with vacuum) on 16 vCPUs, summing to 7.5 min.", "Together these used 6.0 vCPU-hours.", "These runs were for 4 cuts of its faces together."]}}